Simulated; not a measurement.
{"formula": "Y5In2O", "space_group": "Pnma", "property": "relaxed structure and formation energy", "method": {"name": "r²SCAN", "program": "dft", "known_error": "On alloys and other crystals with few anions or none in our tests, it missed measured formation enthalpies by 0.05 eV per atom and volumes by 1.5% on average. Its competing phases and elements may have used any of our builds. Put on one zero, their energies agreed within 0.13 meV per atom in nine of ten, but about one magnetic run in fifty ended in another state."}, "notes": ["A learned potential took the relaxation's first steps, and DFT finished it. No distortion of lower symmetry was looked for, except any that an order of spins or orbitals brings, so the crystal may be unstable against one.", "The hull is built from a list of measured and predicted phases of these elements, in the same method. Most of those were relaxed by a learned potential and then loosely by DFT, which in a few left the potential's cell as it was.", "In our tests the cohesive energies of 22 transition metals missed by 0.4 eV per atom on average, and a compound carries its elements' errors in proportion.", "The states at the Fermi level are averaged over about 0.1 eV.", "A label such as Y1 counts that element's sites, in the structure's order.", "The formation energy is relative to hcp Y (ferromagnetic in r²SCAN, unlike the real metal; the moments lower that metal by about 40 meV per Y atom), tetragonal In and O₂ molecules.", "Our list of phases has no other structure of this formula, so none was compared."], "caution": "Some of these results are doubtful; see the notes after them.", "values": {"formation_energy_eV_per_atom": -1.089, "energy_above_hull_meV_per_atom": 89, "cohesive_energy_eV_per_atom": 4.62, "band_gap_eV": 0.0, "states_at_fermi_level_per_eV_per_atom": 0.51, "unenhanced_sommerfeld_coefficient_mJ_per_K2_per_mol_of_atoms": 1.19, "density_g_per_cm3": 5.62, "volume_Å3_per_atom": 25.47, "magnetic_order": "ferromagnetic", "kind_of_order_is_decided_in_this_method": false, "net_moment_μB_per_formula_unit": 1.01, "dimensions_of_bonding": 3, "is_polar": false, "nearest_neighbours_Å": {"Y–O": 2.38, "Y–In": 2.99}, "neighbours": {"Y1": "2 O at 2.38 Å (180° apart), 4 In (2 at 3.20 and 2 at 3.29 Å) and 8 Y at 3.31 to 3.50 Å", "Y2 and Y3": "1 O at 2.47 to 2.60 Å, 4 In at 2.99 to 3.38 Å and 6 Y at 3.37 to 3.68 Å", "Y4": "1 O at 2.43 Å, 8 Y at 3.27 to 3.68 Å and 4 In (3 at 3.29 to 3.39 and 1 at 3.84 Å)", "In1": "10 Y at 3.14 to 3.39 Å", "In2": "10 Y (8 at 2.99 to 3.36 and 2 at 3.84 Å)", "O": "6 Y at 2.38 to 2.60 Å [OY₆ octahedron, angles 85 to 94°]"}, "lowest_mixture_of_other_formulas": [{"formula": "Y2In", "space_group": "P6_3/mmc", "share_of_atoms": 0.75, "formation_energy_eV_per_atom": -0.495, "structure_is_from": "the Materials Project"}, {"formula": "Y2O3", "space_group": "Ia-3", "share_of_atoms": 0.208, "formation_energy_eV_per_atom": -3.871, "structure_is_from": "the Materials Project"}, {"formula": "Y", "share_of_atoms": 0.042}], "energy_above_that_mixture_meV_per_atom": 89}, "structure": {"cell": {"a": 8.686, "b": 6.628, "c": 14.159}, "sites": [["Y", "4a", 0, 0, 0], ["Y", "4c", 0.0526, 0.25, 0.207], ["Y", "4c", 0.2693, 0.25, 0.8752], ["Y", "8d", 0.1309, 0.5037, 0.6001], ["In", "4c", 0.2103, 0.25, 0.4066], ["In", "4c", 0.4322, 0.25, 0.689], ["O", "4c", 0.179, 0.25, 0.0504]], "relaxed_in": "r²SCAN", "before_relaxation": {"source": "a calculated one from the Alexandria database", "space_group": "Pnma", "cell": {"a": 8.688, "b": 6.676, "c": 14.166}, "sites": [["Y", "4a", 0, 0, 0], ["Y", "4c", 0.0491, 0.25, 0.2071], ["Y", "4c", 0.2748, 0.25, 0.8799], ["Y", "8d", 0.135, 0.5031, 0.6054], ["In", "4c", 0.2019, 0.25, 0.4092], ["In", "4c", 0.4399, 0.25, 0.692], ["O", "4c", 0.1818, 0.25, 0.0507]]}}, "notes_on_the_results": {"notes": ["The magnetic order is undecided, since a rougher run with opposed spins, which are slight within the atomic spheres, ended near or below parallel spins and wasn't followed up. DFT often gives a metal weak moments that the real one lacks, so this one's may not be real."]}, "run_times": {"relaxation_and_ground_state": ["The learned potential PET-MAD, first guess at the structure, which DFT may not use (32 atoms): 22 s on 4 vCPUs (Intel Xeon).", "r²SCAN single point, 3 runs (spin-polarised): from 23 s (32 atoms, 12 k-points) to 2.1 min (32 atoms, 120 k-points) on 16 vCPUs (AMD EPYC), summing to 4.3 min.", "r²SCAN single point, 11 runs (32 atoms): from 31 s (48 k-points, light settings) to 9.7 min (48 k-points, spin-polarised, light settings) on 4 vCPUs, summing to 43 min.", "r²SCAN relaxation (32 atoms, 48 k-points, spin-polarised, 7 steps): 1.9 min on 16 vCPUs (AMD EPYC).", "r²SCAN relaxation (32 atoms, 48 k-points, 6 steps): 91 s on 4 vCPUs (Intel Xeon 6975P-C).", "r²SCAN single point with band energies (32 atoms, 120 k-points, bands at 80 k-points, spin-polarised): 2.2 min on 16 vCPUs (AMD EPYC).", "Together these used 5.2 vCPU-hours."]}}